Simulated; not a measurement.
{"what": "The passage of one Sc atom through monolayer GaS with one S vacancy in the upper face.", "series": ["Metals through monolayer GaS with one S vacancy in the upper face (the metal changes)", "Sc through openings in monolayer GaS (the opening changes)", "Sc through sheets with one chalcogen vacancy in the upper face (the sheet changes)"], "method": "Plane-wave PAW DFT in our DFT code, with a smooth cutoff about 360 eV, Gaussian smearing of 0.01 eV, a dipole correction and a search for lower electronic states at each minimum and top. Structures, and every value that names no other method, are from r²SCAN+rVV10 on Γ alone, at its own lattice constant. The values of HSE06+rVV10, rev-vdW-DF2, RPBE are single points at those structures, and not their own minima or saddles. HSE06's rVV10 has our DFT code's own fitted damping. RPBE has no dispersion. Each value under energies includes the change that r²SCAN+rVV10 gave on a Γ-centred 3×3 k-mesh. The periodic cell is neutral, with one guest, and the sheet free-standing, with no substrate, metal film or field. Energies are static, with no zero-point or thermal terms, and with collinear spin and no spin–orbit coupling.", "search": "The learned potential PET-MAD-S 1.6 proposed the structures: it dropped the atom on up to ten spots of each face (or of one, where they're alike) and put it at 16 random places in the sheet, all within 2.7 Å of the defect's middle, and relaxed 15 ways through, of which 1 had its minima relaxed in DFT. The minima and tops given here were then relaxed in r²SCAN+rVV10, with every atom free and the cell fixed, the tops by a climbing elastic band. The atom was also dropped into the widest channel in r²SCAN+rVV10 itself. The path is the lowest over all those hops, which may be joined through copies by symmetry. Hops that looked far lower than the highest weren't climbed. No path was tried on which the atom stays behind in place of one of the sheet's, so a lower route may exist. The landings and the path were chosen on the coarser k-mesh. In choosing the deepest minimum, one more within 0.15 eV of the lowest was also compared on the finer one.", "lab_check": "The barriers are unchecked, as we found no measured one for a metal's passage through a known opening. Against related measurements, mostly on supported sheets or bulk crystals, r²SCAN+rVV10 missed two of our marks. Taking a top under the free atom's energy plus 0.3 eV as passable, it gave 4 of 5 reported outcomes (3 of them inferred with DFT's help), but not the only one that was blocked, Au at bilayer silica. For K on graphene it gave a binding 46% (0.46 eV) stronger, and a height just over 7% lower, than those on graphite, against marks of 25% and 7%. It met our marks on 6 bond lengths in graphene's holes (1.2% off on average; 4 are EXAFS fits of N-doped carbon powders) and on adatoms' sites and magnetism (5 of 6 right, but not Co's site).", "known_errors": "The search can miss a lower path or minimum. A second one, with other random starts and twice the effort, moved 5 of 58 random cases' barriers by over 0.1 eV: one down by 0.4 eV (53%), and four up by 8 to 14%. Another learned potential led DFT to a barrier over 0.1 eV lower in 2 of 27 (by 4 to 5%), and to such a deeper minimum in 1 of 28 (by 7% of its binding). Cells about twice as large moved 10 barriers by 0.05 eV on average (1.5% of their mean, but 45% of the smallest), and their binding energies by up to 7%, though the cases that depend most on the k-mesh weren't among them. In 4 cases VASP, on the same structures, differed by up to 0.02 eV in the barrier (at most 8%) and up to 0.13 eV in the binding energy (29% of that one).", "definitions": "A minimum counts if the guest has pulled none of the sheet's atoms from its place and lies within 3.5 Å of the defect's axis, or else only where no other was found. A landing is the lowest such one that an atom dropped from that side relaxed into, which can lie within the sheet, or at which the proposed paths stopped at over 2.8 Å from the middle on that side, if the way from there has the same top. A barrier is the path's top over that landing, so it leaves out the energy to get away again afterwards. The binding energy is the free atom's and the empty sheet's, less that of the deepest minimum that counts, which needn't lie on the path. A height is over the sheet's middle plane, as that lies about the atom. The solid metal is hcp Sc. An atom is out of its place if it has lost over half of its bonds or, except at a landing, if the guest has taken its site. Such exchanges weren't searched for, and can lie much deeper.", "empty_sheet": {"cell": "Ga32S31", "unstrained_lattice_constant_A": 3.577, "faces_are_alike": false, "widest_straight_channel_radius_to_the_nuclei_A": 1.96, "cell_moment_muB": {"r²SCAN+rVV10": 0.0, "HSE06+rVV10": 0.0, "rev-vdW-DF2": 0.0, "RPBE": 0.0}, "highest_filled_and_lowest_empty_level_from_the_upper_vacuum_eV": {"r²SCAN+rVV10": [-6.12, -4.05], "HSE06+rVV10": [-6.36, -3.89]}, "about": "This is the lowest form that was found from starts near the plain cut. One whose atoms have hopped to other sites could be lower.", "largest_move_as_the_opening_relaxed_A": 0.27}, "free_atom_moment_muB": {"r²SCAN+rVV10": 1.0, "HSE06+rVV10": 1.0, "rev-vdW-DF2": 1.0, "RPBE": 1.0}, "outcome": "A trap lies on the path, out of which the atom has to climb about 2.3 eV in r²SCAN+rVV10, more than the barrier from above. On the way from below the atom meets a trap, out of which it has to climb about 2.6 eV in r²SCAN+rVV10, more than the barrier from that side. In r²SCAN+rVV10 the opening holds the atom 2.6 eV more tightly than the perfect sheet does, so getting away costs more than passing.", "energies": {"barrier_from_above_eV": {"r²SCAN+rVV10": 1.6, "HSE06+rVV10": 1.54, "rev-vdW-DF2": 1.32, "RPBE": 1.5}, "barrier_from_below_eV": {"r²SCAN+rVV10": 0.81, "HSE06+rVV10": 0.84, "rev-vdW-DF2": 0.67, "RPBE": 0.83}, "binding_energy_eV": {"r²SCAN+rVV10": 3.82, "HSE06+rVV10": 3.48, "rev-vdW-DF2": 3.63, "RPBE": 3.02}, "top_over_the_free_atom_eV": {"r²SCAN+rVV10": -2.22, "HSE06+rVV10": -1.94, "rev-vdW-DF2": -2.31, "RPBE": -1.52}, "deepest_minimum_over_the_solid_metal_eV": {"r²SCAN+rVV10": 0.37}, "top_over_the_solid_metal_eV": {"r²SCAN+rVV10": 1.98}, "deepest_minimum_over_an_adatom_on_the_perfect_sheet_eV": {"r²SCAN+rVV10": -2.58, "HSE06+rVV10": -2.66, "rev-vdW-DF2": -2.24, "RPBE": -2.23}, "top_over_an_adatom_on_the_perfect_sheet_eV": {"r²SCAN+rVV10": -0.98, "HSE06+rVV10": -1.13, "rev-vdW-DF2": -0.92, "RPBE": -0.73}}, "landing_from_above": {"height_A": 2.99, "nearest_neighbours_A": {"S": [2.6, 2.6], "Ga": [2.64, 2.64, 2.97]}, "guest_hirshfeld_moment_muB": 0.57, "guest_bader_charge_e": 1.41, "largest_move_of_a_sheet_atom_A": 0.44, "cell_moment_muB": {"r²SCAN+rVV10": 1.0, "HSE06+rVV10": 1.0, "rev-vdW-DF2": 1.0, "RPBE": 1.0}, "highest_filled_and_lowest_empty_level_from_the_upper_vacuum_eV": {"r²SCAN+rVV10": [-4.77, -3.84], "HSE06+rVV10": [-5.07, -3.66]}}, "landing_from_below": {"height_A": -3.72, "nearest_neighbours_A": {"S": [2.45, 2.49, 2.49]}, "guest_hirshfeld_moment_muB": 0.89, "guest_bader_charge_e": 1.38, "sheet_bonds_opened": ["Ga–S from 2.37 to 3.06 Å"], "sheet_bonds_made": ["Ga–Ga from 3.12 to 2.52 Å", "Ga–Ga from 3.12 to 2.48 Å"], "largest_move_of_a_sheet_atom_A": 0.79, "cell_moment_muB": {"r²SCAN+rVV10": 1.0, "HSE06+rVV10": 1.0, "rev-vdW-DF2": 1.0, "RPBE": 1.0}, "highest_filled_and_lowest_empty_level_from_the_upper_vacuum_eV": {"r²SCAN+rVV10": [-5.09, -4.11], "HSE06+rVV10": [-5.58, -3.88]}}, "top_of_the_path": {"height_A": -0.75, "nearest_neighbours_A": {"S": [2.51, 2.57, 2.8], "Ga": [2.59, 2.63, 2.64, 2.69, 2.88]}, "guest_hirshfeld_moment_muB": 0.17, "guest_bader_charge_e": 1.53, "sheet_bonds_opened": ["Ga–S from 2.33 to 3.52 Å"], "largest_move_of_a_sheet_atom_A": 1.23, "cell_moment_muB": {"r²SCAN+rVV10": 1.0, "HSE06+rVV10": 1.0, "rev-vdW-DF2": 1.0, "RPBE": 1.0}, "highest_filled_and_lowest_empty_level_from_the_upper_vacuum_eV": {"r²SCAN+rVV10": [-4.94, -4.41], "HSE06+rVV10": [-5.09, -4.3]}, "energy_of_bending_the_sheet_alone_eV": 4.38}, "lower_minimum_with_an_atom_of_the_sheet_out_of_its_place": {"under_the_deepest_that_counts_eV": 1.18, "height_A": -1.55, "from_the_axis_A": 2.17, "nearest_neighbours_A": {"S": [2.41, 2.41, 2.42], "Ga": [2.72, 3.12]}, "sheet_bonds_opened": ["Ga–S from 2.33 to 4.90 Å", "Ga–S from 2.33 to 4.91 Å"], "sheet_bonds_made": ["Ga–Ga from 4.12 to 2.38 Å", "Ga–Ga from 4.11 to 2.38 Å"]}, "path": {"about": "From above to below, in r²SCAN+rVV10, without the finer mesh. Energies count from the landing from above, and the images' include the smearing's entropy.", "steps": [{"minimum_eV": 0.0, "height_A": 2.99, "nearest_neighbours_A": {"S": [2.6, 2.6], "Ga": [2.64, 2.64, 2.97]}}, {"hop": "climbed", "top_eV": 0.73, "images_height_A": [2.99, 3.2, 2.72, 1.83, 1.68, 1.69, 1.67, 1.78, 2.08], "images_eV": [0.0, 0.22, 0.46, 0.73, 0.33, 0.31, 0.57, -0.46, -0.63], "images_cell_moment_muB": [1.0, 1.0, 1.0, 1.0, 1.0, 1.0, 1.0, 1.0, 1.0], "its_dips_relaxed": [{"minimum_eV": 0.19, "height_A": 1.68, "nearest_neighbours_A": {"S": [2.49, 2.49], "Ga": [2.77, 2.79, 2.94]}}]}, {"minimum_eV": -0.63, "height_A": 2.08, "nearest_neighbours_A": {"S": [2.46, 2.46], "Ga": [2.6, 2.87, 3.12]}}, {"hop": "climbed", "top_eV": 0.81, "images_height_A": [2.08, 1.82, 1.69, 1.61, 1.09, 0.8, 0.55, 0.32, 0.36], "images_eV": [-0.63, -0.65, -0.76, -0.71, -0.23, -0.03, 0.53, 0.81, 0.7], "images_cell_moment_muB": [1.0, 1.0, 1.0, 1.0, 1.0, 1.0, 1.0, 1.0, 1.0], "its_dips_relaxed": [{"minimum_eV": -0.76, "height_A": 1.69, "nearest_neighbours_A": {"S": [2.48, 2.49], "Ga": [2.79, 2.92, 2.98]}}]}, {"minimum_eV": 0.7, "height_A": 0.36, "nearest_neighbours_A": {"Ga": [2.45, 2.45, 2.65, 2.65, 2.86], "S": [2.78]}}, {"hop": "climbed", "images_height_A": [0.36, 0.01, 0.26, 0.28, -0.23, -0.75, -1.54, -1.7, -1.62], "images_eV": [0.7, 0.81, 0.76, 0.88, 1.13, 1.43, 1.13, 0.28, 0.08], "images_cell_moment_muB": [1.0, 1.0, 1.0, 1.0, 1.0, 1.0, 1.0, 1.0, 1.0]}, {"minimum_eV": 0.08, "height_A": -1.62, "nearest_neighbours_A": {"S": [2.4, 2.43, 2.43], "Ga": [2.75, 3.03]}}, {"hop": "climbed", "top_eV": 0.16, "images_height_A": [-1.62, -1.64, -1.71, -1.79, -1.6, -1.54, -1.52], "images_eV": [0.08, 0.13, 0.16, -0.18, -1.01, -0.86, -1.1], "images_cell_moment_muB": [1.0, 1.0, 1.0, 1.0, 1.0, 1.0, 1.0], "its_dips_relaxed": [{"minimum_eV": -1.18, "height_A": -1.55, "nearest_neighbours_A": {"S": [2.41, 2.41, 2.42], "Ga": [2.72, 3.12]}}]}, {"minimum_eV": -1.1, "height_A": -1.52, "nearest_neighbours_A": {"S": [2.43, 2.45, 2.46], "Ga": [2.79, 2.98]}}, {"hop": "climbed", "top_eV": 1.1, "images_height_A": [-1.52, -1.57, -1.58, -2.22, -3.26, -3.51, -3.17, -3.23, -3.72], "images_eV": [-1.1, -0.94, -0.55, -0.55, 0.51, 0.61, 0.79, 1.1, 0.73], "images_cell_moment_muB": [1.0, 1.0, 1.0, 1.0, 1.0, 1.0, 1.0, 1.0, 1.0]}, {"minimum_eV": 0.73, "height_A": -3.72, "nearest_neighbours_A": {"S": [2.45, 2.49, 2.49]}}], "crosses_this_far_from_the_axis_A": 0.4}, "structures": {"about": "Cartesian positions in Å, from r²SCAN+rVV10, of the guest and of 24 of the sheet's atoms about its way.", "cell": [[14.308, 0.0, 0.0], [-7.154, 12.391, 0.0], [0.0, 0.0, 19.0]], "empty": ["Ga -1.56 0.90 1.17", "Ga -1.74 1.00 -1.29", "S 0.00 0.00 -2.47", "Ga -3.56 4.09 1.24", "S -1.74 2.99 2.26", "S -1.79 3.10 -2.29", "Ga 0.00 -1.80 1.17", "Ga 0.00 -2.01 -1.29", "S 1.72 -3.00 2.26", "S 1.79 -3.10 -2.29", "Ga 1.56 0.90 1.17", "Ga 1.74 1.00 -1.29", "S 3.46 0.01 2.26", "S 3.58 0.00 -2.29", "Ga 0.00 4.12 1.22", "Ga 0.00 4.14 -1.22", "S 1.74 2.99 2.26", "S 1.79 3.10 -2.29", "S -3.46 0.01 2.26", "S -3.58 0.00 -2.29", "Ga -3.57 -2.06 1.22", "Ga -3.59 -2.07 -1.22", "S -1.72 -3.00 2.26", "S -1.79 -3.10 -2.29"], "landing_from_above": ["Sc 0.00 1.14 2.89", "Ga -1.81 0.71 1.02", "Ga -1.84 1.02 -1.39", "S 0.00 0.03 -2.42", "Ga -3.61 4.10 1.22", "S -1.74 2.97 2.29", "S -1.81 3.14 -2.36", "Ga 0.00 -1.44 1.41", "Ga 0.00 -1.91 -1.06", "S 1.76 -2.99 2.30", "S 1.75 -3.05 -2.18", "Ga 1.81 0.71 1.02", "Ga 1.84 1.02 -1.39", "S 3.64 0.00 2.28", "S 3.64 -0.04 -2.41", "Ga 0.00 4.10 1.19", "Ga 0.00 4.10 -1.26", "S 1.74 2.97 2.29", "S 1.81 3.14 -2.36", "S -3.64 0.00 2.28", "S -3.64 -0.04 -2.41", "Ga -3.60 -2.09 1.24", "Ga -3.60 -2.05 -1.21", "S -1.76 -2.99 2.30", "S -1.75 -3.05 -2.18"], "landing_from_below": ["Sc 0.05 2.06 -3.59", "Ga -1.39 1.15 1.39", "Ga -1.87 0.96 -1.07", "S -0.09 -0.06 -2.38", "Ga -3.55 4.14 1.23", "S -1.80 3.22 2.38", "S -1.75 3.11 -2.23", "Ga 0.26 -1.99 1.11", "Ga 0.00 -2.40 -1.30", "S 1.85 -3.22 2.27", "S 1.87 -3.16 -2.48", "Ga 1.00 0.36 1.32", "Ga 1.69 0.85 -0.97", "S 3.34 -0.01 2.25", "S 3.49 0.00 -2.23", "Ga 0.07 4.21 1.44", "Ga -0.02 4.24 -1.00", "S 1.79 3.14 2.37", "S 1.75 3.04 -2.06", "S -3.40 0.07 2.22", "S -3.61 0.02 -2.36", "Ga -3.44 -1.98 1.15", "Ga -3.54 -2.06 -1.30", "S -1.63 -2.98 2.17", "S -1.85 -3.16 -2.50"], "top_of_the_path": ["Sc -0.30 1.77 -0.67", "Ga -1.79 1.40 1.48", "Ga -2.13 -0.06 -0.81", "S 0.15 -0.01 -2.47", "Ga -3.60 4.21 1.35", "S -1.89 3.42 2.71", "S -1.74 3.16 -2.19", "Ga 0.20 -1.82 1.07", "Ga 0.05 -2.06 -1.37", "S 1.82 -3.06 2.27", "S 1.86 -3.15 -2.41", "Ga 1.48 0.56 1.23", "Ga 2.05 0.78 -1.31", "S 3.52 -0.03 2.25", "S 3.76 -0.09 -2.43", "Ga -0.12 4.19 1.39", "Ga -0.10 4.41 -1.15", "S 1.66 2.90 2.09", "S 1.70 3.08 -2.12", "S -3.54 0.07 2.32", "S -3.74 -0.11 -2.47", "Ga -3.48 -1.96 1.12", "Ga -3.65 -2.17 -1.35", "S -1.64 -2.91 2.14", "S -1.80 -3.14 -2.39"]}, "run_times": ["relaxation with r²SCAN+rVV10 in our DFT code (4 atoms): 8 s on 8 vCPUs (AMD EPYC).", "starting structures, relaxed by the learned potential PET-MAD-S 1.6 (63 atoms): 28 s on 4 vCPUs (AMD EPYC).", "r²SCAN+rVV10 relaxations in our DFT code, with searches for lower electronic states, 29 runs (63 to 64 atoms): 27 to 764 s each on 16 vCPUs (AMD EPYC, Intel Xeon, Intel Xeon 6975P-C).", "a search for resting places and paths, by the learned potential PET-MAD-S 1.6 (64 atoms): 1,351 s on 8 vCPUs (AMD EPYC).", "r²SCAN+rVV10 climbing elastic band in our DFT code, with a search for lower electronic states at its top, 5 runs (64 atoms): 848 to 2,067 s each on 16 vCPUs (AMD EPYC, Intel Xeon).", "single points in our DFT code, with searches for lower electronic states, by r²SCAN+rVV10, rev-vdW-DF2, RPBE, 6 runs (1 to 64 atoms): 71 to 593 s each on 16 vCPUs (AMD EPYC, Intel Xeon).", "HSE06+rVV10 single point in our DFT code, started from r²SCAN+rVV10's, with searches for lower electronic states, 4 runs (1 to 64 atoms): 14 to 27 s each on one H100.", "single points in our DFT code, with searches for lower electronic states, by r²SCAN+rVV10 (63 atoms): 71 s on 16 vCPUs (AMD EPYC).", "HSE06+rVV10 single point in our DFT code, started from r²SCAN+rVV10's, with searches for lower electronic states (63 atoms): 15 s on one H200.", "r²SCAN+rVV10 relaxation of the solid metal in our DFT code (2 atoms): 19 s on 8 vCPUs (AMD EPYC)."]}